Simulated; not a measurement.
{"material": "Nb₃In on CdSe(0001)", "family": "metallic compounds on III–V and II–VI semiconductors", "design": {"semiconductor": "CdSe", "face": "(0001)", "contact": "Nb3In"}, "name": "Nb₃In on CdSe(0001)", "semiconductor": "CdSe", "semiconductor_face": "(0001)", "contact": "Nb3In", "contact_structure": "relaxed from COD 1538629", "contact_space_group": "Pm-3n", "spin": "none, so any magnetic order is left out", "terminating_element": null, "segregated_element": null, "method": "Periodic cells of alternating semiconductor and contact, each with two interfaces and its own orientation of the contact, which takes the strain. The learned potential PET-MAD chose each cell's endings and arrangement. Our DFT code then relaxed all but the semiconductor's middle in r²SCAN (PAW, 480 eV). A barrier joins r²SCAN's Fermi level to the bulk's HSE06 band edges through the electrostatic potential in that middle, with spin–orbit coupling in the valence edge. It is the named face's, and the interface energy is the mean of that face's and the opposite one's. The interface energy is against the bulk semiconductor and the strained contact, whose strain energy is the learned potential's, at the chemical potentials given, which are in the middle of any range that is left free, and against the pure element for any added atoms. That with no reservoir has each cell at the potentials that favour it least, of those that the two crystals allow. A relaxation has settled once its forces are under 0.12 eV/Å and the next step promises under 0.03 eV, or once they are under 0.35 eV/Å and two steps have gained under 0.03 eV.", "check_against_measurements": {"summary": "This method failed its comparison with measurements on such contacts. Against 47 published barriers of cleanly laid contacts on III–V crystals, nearly all pure metals and two on an antimony-covered face, it was 0.30 eV off (root mean square), and 0.19 eV too low on average. The difference between two contacts on one crystal was 0.22 eV off, which is worse than the 0.17 eV of predicting none, though the difference between two semiconductors under one metal did beat that. These compounds, the ordered alloys and interface energies are unchecked. So these values are this method's, and aren't known to be a real contact's.", "properties": {}}, "notes": ["on this polar face the barrier is rough, as the potential's slope in the semiconductor's middle is followed in a straight line to the face", "every interface is clean and at 0 K; the search lets the outer 3 to 4 Å of each crystal mix, which for a reactive metal can take up most or all of the contact, as that may be only 11 Å thick", "the search is short and can miss the lowest arrangement, and the barriers have no image lowering or band bending", "the k-mesh is shifted to leave out the zone's centre, so states at a band's very edge aren't sampled; a negative barrier means that the Fermi level lies in the band, and its size is rough", "VASP supplied the band edges' small steps from the k-mesh to the true extrema, and the spin–orbit shift", "the search could add or remove outer atoms, so the element that meets the contact needn't be the one that usually ends this face", "the comparison with measurements above has no II–VI crystal; in a separate one, electron barriers on ZnS, ZnTe and CdTe were nearly 0.4 eV too low"], "caution": "Some of these results are doubtful; see the notes after them.", "electron_barrier_eV": -0.43, "hole_barrier_eV": 1.85, "hse06_band_gap_eV": 1.41, "interface_energy_J_per_m2": 0.14, "interface_energy_with_no_reservoir_J_per_m2": 0.75, "values_are": "means over the cells", "cells_without_a_result": 0, "barrier_standard_error_eV": 0.1, "barrier_standard_error_is": "from the 0.14 eV by which such a contact's cells usually scatter", "chemical_potentials_against_the_elements_eV": {"Cd": -0.76, "Se": -0.76, "Nb": -0.03, "In": -0.1}, "cells": [{"contact_face": "(111)", "contact_strains_percent": [0.3, 0.3], "area_angstrom2": 49.1, "formula": "Cd20In9Nb27Se25", "electron_barrier_eV": -0.46, "hole_barrier_eV": 1.87, "interface_energy_J_per_m2": 0.08, "rough_electron_barrier_at_the_opposite_face_eV": 0.37, "depth_of_the_deepest_atom_whose_bonding_differs_from_the_bulks_angstrom": 4.0, "k_mesh": [4, 4, 1], "largest_force_eV_per_angstrom": 0.099, "relaxation_settled": true, "thickest_mixed_layer_angstrom": 0.3, "contact_atoms": 36, "contact_atoms_over_3.6_angstrom_from_the_semiconductors": 22, "structure_from_the_learned_potential": {"lattice_angstrom": [[0.0, 7.528, 0.0], [-6.519, -3.764, 0.0], [-1.155, -1.523, 40.506]], "species": ["Nb", "Nb", "Nb", "In", "Nb", "Nb", "Nb", "In", "Nb", "Nb", "Se", "Nb", "Se", "Se", "Se", "Cd", "Cd", "Se", "Se", "Se", "Cd", "Cd", "Cd", "Se", "Se", "Se", "Cd", "Cd", "Cd", "Se", "Se", "Se", "Cd", "Cd", "Cd", "Se", "Se", "Se", "Cd", "Cd", "Cd", "Se", "Se", "Se", "Cd", "Cd", "Cd", "Se", "Se", "Se", "Cd", "Cd", "Cd", "Se", "In", "Se", "Se", "Nb", "Nb", "Nb", "In", "Nb", "Nb", "Nb", "In", "Nb", "Nb", "Nb", "In", "Nb", "Nb", "Nb", "In", "Nb", "Nb", "Nb", "In", "Nb", "Nb", "Nb", "In"], "cartesian_positions_angstrom": [[-3.548, -2.012, -17.938], [-1.854, 2.591, -17.766], [-0.191, 5.475, -17.732], [-4.037, 0.666, -16.931], [-4.501, 3.47, -16.52], [-6.248, -1.149, -16.193], [-1.261, -0.02, -16.17], [-2.059, 4.671, -15.66], [-5.843, 1.735, -14.752], [-2.494, 1.872, -14.744], [-5.604, -3.132, -14.474], [-4.315, -0.773, -14.224], [-0.453, 3.39, -13.65], [-1.775, -0.592, -13.597], [-4.179, 1.744, -12.72], [-4.41, -0.599, -11.336], [-4.438, 4.193, -11.456], [-6.471, -3.737, -9.541], [-2.218, 3.792, -9.58], [-4.352, 0.028, -8.88], [-6.666, -1.324, -8.43], [-2.056, 6.176, -8.436], [-4.328, 2.682, -8.379], [-6.519, -1.255, -5.757], [-2.173, 6.273, -5.757], [-4.346, 2.509, -5.757], [-4.346, 0.0, -4.877], [0.0, 0.0, -4.877], [-2.173, 3.764, -4.877], [-4.346, 0.0, -2.212], [0.0, 0.0, -2.212], [-2.173, 3.764, -2.212], [-6.519, -1.255, -1.332], [-2.173, 6.273, -1.332], [-4.346, 2.509, -1.332], [-6.519, -1.255, 1.332], [-2.173, 6.273, 1.332], [-4.346, 2.509, 1.332], [-4.346, 0.0, 2.212], [0.0, 0.0, 2.212], [-2.173, 3.764, 2.212], [-4.346, 0.0, 4.877], [0.0, 0.0, 4.877], [-2.173, 3.764, 4.877], [-6.519, -1.255, 5.757], [-2.173, 6.273, 5.757], [-4.346, 2.509, 5.757], [-6.492, -1.353, 8.449], [-2.028, 6.298, 8.492], [-4.443, 2.539, 8.406], [-4.3, -0.019, 8.848], [-2.173, 3.74, 9.061], [-6.407, 3.762, 9.759], [-2.581, 2.752, 11.604], [-0.47, 0.618, 12.38], [-2.898, 5.991, 12.453], [-5.605, 1.365, 12.498], [-4.331, 3.808, 13.273], [-3.132, 1.004, 13.548], [-1.264, 3.886, 13.556], [-5.216, -0.993, 14.449], [-5.736, 2.126, 15.034], [-2.364, 5.782, 15.033], [-0.896, 1.058, 15.153], [-3.003, 2.975, 15.767], [-6.84, 0.166, 16.566], [-3.519, 0.164, 16.513], [-5.149, 4.727, 16.653], [-0.838, 6.706, 17.392], [-1.387, 2.006, 18.095], [-4.621, 2.031, 18.105], [-2.978, 4.828, 18.114], [-5.178, -0.801, 18.838], [-2.492, 0.148, 19.638], [-5.703, 3.917, 19.647], [-0.842, 4.817, 19.645], [-2.985, 2.948, 20.432], [-3.548, 5.803, 21.189], [-6.778, -1.73, 21.192], [-5.202, 1.067, 21.172], [-0.869, 6.755, 21.908]]}, "structure_relaxed_in_r2scan": {"lattice_angstrom": [[0.0, 7.528, 0.0], [-6.519, -3.764, 0.0], [-1.205, -1.464, 40.55]], "species": ["Nb", "Nb", "Nb", "In", "Nb", "Nb", "Nb", "In", "Nb", "Nb", "Se", "Nb", "Se", "Se", "Se", "Cd", "Cd", "Se", "Se", "Se", "Cd", "Cd", "Cd", "Se", "Se", "Se", "Cd", "Cd", "Cd", "Se", "Se", "Se", "Cd", "Cd", "Cd", "Se", "Se", "Se", "Cd", "Cd", "Cd", "Se", "Se", "Se", "Cd", "Cd", "Cd", "Se", "Se", "Se", "Cd", "Cd", "Cd", "Se", "In", "Se", "Se", "Nb", "Nb", "Nb", "In", "Nb", "Nb", "Nb", "In", "Nb", "Nb", "Nb", "In", "Nb", "Nb", "Nb", "In", "Nb", "Nb", "Nb", "In", "Nb", "Nb", "Nb", "In"], "cartesian_positions_angstrom": [[-3.551, -2.038, -17.976], [-1.899, 2.578, -17.743], [-0.218, 5.466, -17.734], [-4.058, 0.641, -16.977], [-4.517, 3.456, -16.595], [-6.276, -1.144, -16.251], [-1.282, -0.034, -16.226], [-2.092, 4.679, -15.64], [-5.847, 1.689, -14.805], [-2.568, 1.818, -14.78], [-5.62, -3.123, -14.566], [-4.32, -0.721, -14.252], [-0.5, 3.35, -13.708], [-1.787, -0.558, -13.638], [-4.245, 1.769, -12.725], [-4.308, -0.566, -11.35], [-4.441, 4.238, -11.508], [-6.463, -3.745, -9.515], [-2.197, 3.786, -9.548], [-4.33, 0.028, -8.874], [-6.649, -1.323, -8.442], [-2.039, 6.175, -8.438], [-4.315, 2.682, -8.392], [-6.519, -1.255, -5.757], [-2.173, 6.273, -5.757], [-4.346, 2.509, -5.757], [-4.346, 0.0, -4.877], [0.0, 0.0, -4.877], [-2.173, 3.764, -4.877], [-4.346, 0.0, -2.212], [0.0, 0.0, -2.212], [-2.173, 3.764, -2.212], [-6.519, -1.255, -1.332], [-2.173, 6.273, -1.332], [-4.346, 2.509, -1.332], [-6.519, -1.255, 1.332], [-2.173, 6.273, 1.332], [-4.346, 2.509, 1.332], [-4.346, 0.0, 2.212], [0.0, 0.0, 2.212], [-2.173, 3.764, 2.212], [-4.346, 0.0, 4.877], [0.0, 0.0, 4.877], [-2.173, 3.764, 4.877], [-6.519, -1.255, 5.757], [-2.173, 6.273, 5.757], [-4.346, 2.509, 5.757], [-6.45, -1.308, 8.429], [-1.999, 6.322, 8.477], [-4.432, 2.586, 8.384], [-4.254, 0.031, 8.829], [-2.143, 3.761, 9.075], [-6.38, 3.82, 9.81], [-2.497, 2.603, 11.524], [-0.436, 0.574, 12.478], [-2.829, 5.876, 12.415], [-5.566, 1.278, 12.531], [-4.224, 3.698, 13.179], [-3.132, 0.962, 13.602], [-1.319, 3.82, 13.581], [-5.198, -1.059, 14.391], [-5.748, 2.076, 15.037], [-2.366, 5.795, 15.014], [-0.92, 1.066, 15.221], [-3.041, 2.987, 15.779], [-6.844, 0.155, 16.507], [-3.543, 0.15, 16.529], [-5.18, 4.75, 16.693], [-0.838, 6.679, 17.408], [-1.414, 2.01, 18.113], [-4.604, 2.037, 18.094], [-3.016, 4.835, 18.125], [-5.215, -0.774, 18.847], [-2.515, 0.162, 19.604], [-5.728, 3.933, 19.682], [-0.905, 4.86, 19.712], [-3.031, 2.954, 20.448], [-3.621, 5.797, 21.21], [-6.805, -1.643, 21.16], [-5.267, 1.103, 21.162], [-0.95, 6.837, 21.92]]}}, {"contact_face": "(100)", "contact_strains_percent": [0.3, -3.5], "area_angstrom2": 81.8, "formula": "Cd34In15Nb48Se42", "electron_barrier_eV": -0.41, "hole_barrier_eV": 1.83, "interface_energy_J_per_m2": 0.19, "rough_electron_barrier_at_the_opposite_face_eV": 0.15, "k_mesh": [4, 4, 1], "largest_force_eV_per_angstrom": 0.098, "relaxation_settled": true, "thickest_mixed_layer_angstrom": 0.4, "contact_atoms": 63, "contact_atoms_over_3.6_angstrom_from_the_semiconductors": 38, "structure_from_the_learned_potential": {"lattice_angstrom": [[0.0, 7.528, 0.0], [-10.865, -3.764, 0.0], [1.815, 0.828, 40.844]], "species": ["Nb", "Nb", "Nb", "Nb", "Nb", "In", "In", "Nb", "Nb", "Nb", "In", "Nb", "Se", "Nb", "Nb", "Se", "Se", "Se", "Se", "Se", "Cd", "Cd", "Cd", "Cd", "Se", "Se", "Se", "Se", "Se", "Cd", "Cd", "Cd", "Cd", "Cd", "Se", "Se", "Se", "Se", "Se", "Cd", "Cd", "Cd", "Cd", "Cd", "Se", "Se", "Se", "Se", "Se", "Cd", "Cd", "Cd", "Cd", "Cd", "Se", "Se", "Se", "Se", "Se", "Cd", "Cd", "Cd", "Cd", "Cd", "Se", "Se", "Se", "Se", "Se", "Cd", "Cd", "Cd", "Cd", "Cd", "Se", "Se", "Se", "Se", "Se", "Cd", "Cd", "Cd", "Cd", "Cd", "Se", "Se", "Se", "Se", "Se", "Se", "Nb", "Nb", "Nb", "Nb", "Nb", "Nb", "In", "In", "In", "Nb", "Nb", "Nb", "Nb", "Nb", "Nb", "Nb", "Nb", "Nb", "Nb", "In", "In", "In", "Nb", "Nb", "Nb", "Nb", "Nb", "Nb", "In", "In", "In", "Nb", "Nb", "Nb", "Nb", "Nb", "Nb", "Nb", "Nb", "Nb", "Nb", "Nb", "Nb", "In", "In", "In", "Nb", "Nb", "Nb"], "cartesian_positions_angstrom": [[-6.322, 4.842, -16.842], [-2.602, 1.05, -16.862], [-9.888, 1.142, -16.789], [-1.694, 4.018, -15.792], [-5.268, 0.215, -15.756], [-4.374, 3.049, -15.811], [-8.05, -0.681, -15.604], [-7.167, 2.059, -15.572], [0.006, 2.052, -15.544], [-8.926, 3.947, -15.508], [-0.748, 6.775, -15.464], [-3.488, 5.902, -15.493], [-5.728, -2.049, -14.345], [-2.737, 1.152, -14.196], [-10.036, 0.875, -14.008], [-5.23, 1.677, -13.516], [-1.423, 3.169, -13.381], [-9.193, -1.644, -13.335], [-8.292, 2.623, -13.247], [-2.894, -1.023, -12.896], [-0.271, 6.652, -12.048], [-6.972, 4.985, -11.721], [-5.267, -0.344, -11.587], [-10.564, 0.279, -11.15], [0.027, -0.022, -9.501], [-2.044, 3.779, -9.503], [-8.695, -0.071, -9.294], [-6.522, 3.707, -9.38], [-4.313, 0.016, -9.133], [-10.907, -1.333, -8.356], [-6.465, -1.362, -8.366], [-8.707, 2.464, -8.428], [-2.081, 6.205, -8.429], [-4.235, 2.578, -8.444], [-10.865, -1.255, -5.757], [-6.519, -1.255, -5.757], [-8.692, 2.509, -5.757], [-2.173, 6.273, -5.757], [-4.346, 2.509, -5.757], [-8.692, 0.0, -4.877], [-4.346, 0.0, -4.877], [-6.519, 3.764, -4.877], [0.0, 0.0, -4.877], [-2.173, 3.764, -4.877], [-8.692, 0.0, -2.212], [-4.346, 0.0, -2.212], [-6.519, 3.764, -2.212], [0.0, 0.0, -2.212], [-2.173, 3.764, -2.212], [-10.865, -1.255, -1.332], [-6.519, -1.255, -1.332], [-8.692, 2.509, -1.332], [-2.173, 6.273, -1.332], [-4.346, 2.509, -1.332], [-10.865, -1.255, 1.332], [-6.519, -1.255, 1.332], [-8.692, 2.509, 1.332], [-2.173, 6.273, 1.332], [-4.346, 2.509, 1.332], [-8.692, 0.0, 2.212], [-4.346, 0.0, 2.212], [-6.519, 3.764, 2.212], [0.0, 0.0, 2.212], [-2.173, 3.764, 2.212], [-8.692, 0.0, 4.877], [-4.346, 0.0, 4.877], [-6.519, 3.764, 4.877], [0.0, 0.0, 4.877], [-2.173, 3.764, 4.877], [-10.865, -1.255, 5.757], [-6.519, -1.255, 5.757], [-8.692, 2.509, 5.757], [-2.173, 6.273, 5.757], [-4.346, 2.509, 5.757], [-10.872, -1.316, 8.422], [-6.496, -1.245, 8.541], [-8.579, 2.426, 8.424], [-2.265, 6.36, 8.424], [-4.427, 2.483, 8.45], [-8.728, -0.065, 9.289], [-2.205, 3.782, 8.962], [0.036, 7.392, 9.118], [-4.4, 0.078, 9.571], [-6.517, 3.794, 9.423], [-9.812, 3.845, 11.615], [-2.401, 3.924, 11.62], [-2.364, 0.112, 12.11], [-6.266, 4.25, 12.179], [-9.535, 0.004, 12.146], [-5.536, 0.882, 12.178], [-0.609, 5.691, 12.288], [-0.662, 2.019, 12.933], [-7.973, 2.074, 12.972], [-4.215, 5.835, 12.958], [-5.409, 2.819, 14.387], [-3.546, 0.955, 14.425], [-2.61, 3.778, 14.47], [-9.875, 3.779, 14.536], [-6.315, -0.036, 14.588], [-7.136, 4.748, 14.602], [-8.999, -0.967, 14.603], [-1.739, 6.62, 14.606], [0.193, 4.729, 14.644], [-0.812, 1.915, 15.654], [-4.428, 5.643, 15.631], [-8.032, 1.938, 15.69], [-1.753, 4.727, 17.155], [-8.982, -2.799, 17.202], [-5.371, 0.98, 17.154], [-2.639, 0.02, 17.17], [-9.851, 0.009, 17.247], [-6.223, 3.778, 17.182], [0.129, 6.589, 17.221], [-7.108, -0.946, 17.245], [-3.497, 2.81, 17.114], [-4.441, 5.676, 18.518], [-0.806, 1.867, 18.511], [-8.038, 1.912, 18.549], [-2.626, 3.77, 19.808], [-9.855, 3.788, 19.915], [-6.235, 0.022, 19.909], [-1.757, 6.585, 19.859], [-8.987, -0.936, 19.9], [-5.386, 2.828, 19.882], [-3.481, 0.964, 19.853], [0.141, 4.742, 19.888], [-7.092, 4.745, 19.896], [-4.433, 5.636, 21.22], [-0.819, 1.927, 21.217], [-8.033, 1.918, 21.254], [-1.71, 4.763, 22.435], [-8.973, -2.772, 22.638], [-5.348, 0.991, 22.586], [-2.614, -0.015, 22.549], [-9.83, 0.025, 22.55], [-6.248, 3.787, 22.607], [0.169, 6.637, 22.629], [-7.091, -0.931, 22.664], [-3.503, 2.815, 22.507]]}, "structure_relaxed_in_r2scan": {"lattice_angstrom": [[0.0, 7.528, 0.0], [-10.865, -3.764, 0.0], [1.82, 0.88, 40.826]], "species": ["Nb", "Nb", "Nb", "Nb", "Nb", "In", "In", "Nb", "Nb", "Nb", "In", "Nb", "Se", "Nb", "Nb", "Se", "Se", "Se", "Se", "Se", "Cd", "Cd", "Cd", "Cd", "Se", "Se", "Se", "Se", "Se", "Cd", "Cd", "Cd", "Cd", "Cd", "Se", "Se", "Se", "Se", "Se", "Cd", "Cd", "Cd", "Cd", "Cd", "Se", "Se", "Se", "Se", "Se", "Cd", "Cd", "Cd", "Cd", "Cd", "Se", "Se", "Se", "Se", "Se", "Cd", "Cd", "Cd", "Cd", "Cd", "Se", "Se", "Se", "Se", "Se", "Cd", "Cd", "Cd", "Cd", "Cd", "Se", "Se", "Se", "Se", "Se", "Cd", "Cd", "Cd", "Cd", "Cd", "Se", "Se", "Se", "Se", "Se", "Se", "Nb", "Nb", "Nb", "Nb", "Nb", "Nb", "In", "In", "In", "Nb", "Nb", "Nb", "Nb", "Nb", "Nb", "Nb", "Nb", "Nb", "Nb", "In", "In", "In", "Nb", "Nb", "Nb", "Nb", "Nb", "Nb", "In", "In", "In", "Nb", "Nb", "Nb", "Nb", "Nb", "Nb", "Nb", "Nb", "Nb", "Nb", "Nb", "Nb", "In", "In", "In", "Nb", "Nb", "Nb"], "cartesian_positions_angstrom": [[-6.294, 4.817, -16.89], [-2.557, 1.023, -16.856], [-9.881, 1.066, -16.76], [-1.663, 4.033, -15.786], [-5.229, 0.172, -15.747], [-4.327, 3.015, -15.784], [-8.025, -0.715, -15.59], [-7.146, 2.002, -15.52], [0.028, 2.015, -15.589], [-8.888, 3.926, -15.487], [-0.724, 6.743, -15.446], [-3.493, 5.865, -15.526], [-5.748, -2.136, -14.385], [-2.743, 1.076, -14.146], [-10.006, 0.795, -14.011], [-5.208, 1.67, -13.503], [-1.382, 3.094, -13.41], [-9.218, -1.796, -13.326], [-8.288, 2.512, -13.227], [-2.938, -1.148, -12.903], [-0.269, 6.815, -12.257], [-7.06, 5.226, -11.638], [-5.161, -0.329, -11.534], [-10.559, 0.472, -11.157], [0.012, -0.003, -9.549], [-2.058, 3.794, -9.497], [-8.736, -0.055, -9.259], [-6.547, 3.745, -9.374], [-4.296, 0.064, -9.067], [-10.939, -1.345, -8.377], [-6.475, -1.316, -8.382], [-8.729, 2.5, -8.448], [-2.066, 6.222, -8.451], [-4.254, 2.648, -8.459], [-10.865, -1.255, -5.757], [-6.519, -1.255, -5.757], [-8.692, 2.509, -5.757], [-2.173, 6.273, -5.757], [-4.346, 2.509, -5.757], [-8.692, 0.0, -4.877], [-4.346, 0.0, -4.877], [-6.519, 3.764, -4.877], [0.0, 0.0, -4.877], [-2.173, 3.764, -4.877], [-8.692, 0.0, -2.212], [-4.346, 0.0, -2.212], [-6.519, 3.764, -2.212], [0.0, 0.0, -2.212], [-2.173, 3.764, -2.212], [-10.865, -1.255, -1.332], [-6.519, -1.255, -1.332], [-8.692, 2.509, -1.332], [-2.173, 6.273, -1.332], [-4.346, 2.509, -1.332], [-10.865, -1.255, 1.332], [-6.519, -1.255, 1.332], [-8.692, 2.509, 1.332], [-2.173, 6.273, 1.332], [-4.346, 2.509, 1.332], [-8.692, 0.0, 2.212], [-4.346, 0.0, 2.212], [-6.519, 3.764, 2.212], [0.0, 0.0, 2.212], [-2.173, 3.764, 2.212], [-8.692, 0.0, 4.877], [-4.346, 0.0, 4.877], [-6.519, 3.764, 4.877], [0.0, 0.0, 4.877], [-2.173, 3.764, 4.877], [-10.865, -1.255, 5.757], [-6.519, -1.255, 5.757], [-8.692, 2.509, 5.757], [-2.173, 6.273, 5.757], [-4.346, 2.509, 5.757], [-10.851, -1.348, 8.41], [-6.481, -1.312, 8.517], [-8.558, 2.388, 8.401], [-2.247, 6.31, 8.394], [-4.406, 2.331, 8.453], [-8.686, -0.102, 9.303], [-2.22, 3.722, 8.924], [0.045, 7.351, 9.105], [-4.373, -0.113, 9.751], [-6.458, 3.71, 9.429], [-9.836, 3.791, 11.597], [-2.468, 3.948, 11.567], [-2.374, 0.199, 12.104], [-6.282, 4.376, 12.167], [-9.572, 0.014, 12.08], [-5.583, 1.04, 12.19], [-0.685, 5.669, 12.313], [-0.673, 2.078, 12.94], [-8.009, 2.061, 12.916], [-4.182, 5.871, 12.89], [-5.446, 2.829, 14.404], [-3.535, 1.009, 14.448], [-2.634, 3.804, 14.436], [-9.897, 3.796, 14.506], [-6.295, -0.024, 14.542], [-7.156, 4.784, 14.593], [-8.988, -0.96, 14.564], [-1.795, 6.631, 14.571], [0.202, 4.714, 14.588], [-0.83, 1.952, 15.643], [-4.424, 5.667, 15.64], [-8.031, 1.967, 15.662], [-1.764, 4.728, 17.121], [-8.984, -2.792, 17.164], [-5.355, 0.98, 17.108], [-2.621, 0.041, 17.174], [-9.848, 0.036, 17.215], [-6.221, 3.806, 17.18], [0.139, 6.617, 17.188], [-7.108, -0.905, 17.228], [-3.498, 2.858, 17.105], [-4.441, 5.704, 18.497], [-0.783, 1.896, 18.485], [-8.031, 1.94, 18.513], [-2.623, 3.785, 19.793], [-9.857, 3.803, 19.899], [-6.235, 0.044, 19.895], [-1.779, 6.569, 19.857], [-9.012, -0.945, 19.857], [-5.418, 2.842, 19.879], [-3.45, 1.007, 19.837], [0.165, 4.786, 19.85], [-7.079, 4.771, 19.884], [-4.42, 5.668, 21.211], [-0.816, 1.95, 21.192], [-8.027, 1.954, 21.226], [-1.706, 4.761, 22.414], [-8.954, -2.771, 22.624], [-5.331, 0.972, 22.572], [-2.588, 0.022, 22.52], [-9.815, 0.043, 22.512], [-6.233, 3.785, 22.619], [0.183, 6.666, 22.628], [-7.07, -0.908, 22.681], [-3.478, 2.872, 22.523]]}}], "notes_on_the_results": {"notes": ["in cells 1 and 2 the two interfaces together are rich in the semiconductor's anions, as the search could choose among a face's endings and add atoms; a real contact with fewer to draw on could have another barrier", "at electron barriers under 0.16 eV the Fermi level is inside r²SCAN's own conduction band, whose electrons may hold the barrier up", "the search could add or remove atoms at the chemical potentials given, as if from a reservoir, and the interface energy includes what that gained; had the two crystals been their only source, with pure elements left over, the same cells would give 0.75 J/m², or less if those elements reacted in turn", "the calculated gap is 0.2 to 0.4 eV narrower than the measured one"]}, "run_times": ["structure search with the learned potential PET-MAD, 2 runs (81 to 139 atoms): 487 to 638 s each on 16 vCPUs (AMD EPYC, Intel Xeon).", "r²SCAN relaxation in our DFT code, 2 runs (81 to 139 atoms): 106 to 380 s each on 16 vCPUs (AMD EPYC).", "r²SCAN single point in our DFT code (81 atoms): 340 s on 16 vCPUs (AMD EPYC).", "r²SCAN single point in our DFT code (139 atoms): 177 s on 60 vCPUs (Intel Xeon)."]}